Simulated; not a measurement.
{"formula": "Ag8Zn3Ga2", "space_group": "C2/m", "property": "relaxed structure and formation energy", "method": {"name": "r²SCAN", "program": "dft", "known_error": "On alloys and other crystals with few anions or none in our tests, it missed measured formation enthalpies by 0.05 eV per atom and volumes by 1.5% on average. Its competing phases and elements may have used any of our builds. Put on one zero, their energies agreed within 0.13 meV per atom in nine of ten, but about one magnetic run in fifty ended in another state."}, "notes": ["A learned potential took the relaxation's first steps, and DFT finished it. No distortion of lower symmetry was looked for, except any that an order of spins or orbitals brings, so the crystal may be unstable against one.", "The hull is built from a list of measured and predicted phases of these elements, in the same method. Most of those were relaxed by a learned potential and then loosely by DFT, which in a few left the potential's cell as it was.", "In our tests the cohesive energies of 22 transition metals missed by 0.4 eV per atom on average, and a compound carries its elements' errors in proportion.", "The states at the Fermi level are averaged over about 0.1 eV.", "A label such as Ag1 counts that element's sites, in the structure's order.", "The formation energy is relative to fcc Ag, hcp Zn and α-Ga.", "Our list of phases has no other structure of this formula, so none was compared."], "values": {"formation_energy_eV_per_atom": 0.043, "energy_above_hull_meV_per_atom": 81, "cohesive_energy_eV_per_atom": 2.5, "band_gap_eV": 0.0, "states_at_fermi_level_per_eV_per_atom": 0.26, "unenhanced_sommerfeld_coefficient_mJ_per_K2_per_mol_of_atoms": 0.62, "density_g_per_cm3": 8.81, "volume_Å3_per_atom": 17.38, "magnetic_order": "none", "dimensions_of_bonding": 3, "is_polar": false, "nearest_neighbours_Å": {"Ag–Zn": 2.52, "Ag–Ga": 2.59, "Zn–Zn": 2.6}, "neighbours": {"Ag1": "3 Zn (1 at 2.52 and 2 at 2.92 Å), 2 Ga at 2.59 and 2.79 Å and 5 Ag (1 at 2.79, 2 at 2.92 and 2 at 3.12 Å)", "Ag2": "1 Ga at 2.65 Å, 8 Ag at 2.67 to 3.26 Å and 2 Zn at 2.79 Å", "Ag3": "2 Ga at 2.66 and 2.80 Å, 2 Zn at 2.67 and 2.77 Å and 8 Ag at 2.81 to 3.26 Å", "Zn1": "6 Ag (2 at 2.52 and 4 at 2.77 Å), 2 Ga at 2.69 Å and 4 Zn at 2.99 Å", "Zn2": "3 Zn (1 at 2.60 and 2 at 2.99 Å), 6 Ag (2 at 2.67, 2 at 2.79 and 2 at 2.92 Å) and 2 Ga at 2.81 Å", "Ga": "7 Ag at 2.59 to 2.80 Å and 3 Zn (1 at 2.69 and 2 at 2.81 Å)"}, "lowest_mixture_of_other_formulas": [{"formula": "Ag4ZnGa", "space_group": "Pnma", "share_of_atoms": 0.797, "formation_energy_eV_per_atom": -0.036, "structure_is_from": "Alexandria"}, {"formula": "Ag6Zn7", "space_group": "R-3m", "share_of_atoms": 0.182, "formation_energy_eV_per_atom": -0.052, "structure_is_from": "Alexandria"}, {"formula": "Ga", "share_of_atoms": 0.021}], "energy_above_that_mixture_meV_per_atom": 81}, "structure": {"cell": {"a": 11.348, "b": 7.489, "c": 5.382, "beta": 98.89}, "sites": [["Ag", "4i", 0.1954, 0, 0.2968], ["Ag", "4i", 0.4095, 0, 0.6315], ["Ag", "8j", 0.1199, 0.3127, 0.9215], ["Zn", "2a", 0, 0, 0], ["Zn", "4h", 0, 0.1734, 0.5], ["Ga", "4i", 0.1971, 0, 0.7785]], "relaxed_in": "r²SCAN", "before_relaxation": {"source": "a calculated one from the Alexandria database", "space_group": "C2/m", "cell": {"a": 11.591, "b": 7.657, "c": 5.344, "beta": 97.75}, "sites": [["Ag", "4i", 0.1927, 0, 0.2988], ["Ag", "4i", 0.4069, 0, 0.6241], ["Ag", "8j", 0.1195, 0.3131, 0.9185], ["Zn", "2a", 0, 0, 0], ["Zn", "4h", 0, 0.1746, 0.5], ["Ga", "4i", 0.2001, 0, 0.7876]]}}, "notes_on_the_results": {"notes": ["No lower state came from starting with parallel spins."]}, "run_times": {"relaxation_and_ground_state": ["The learned potential PET-MAD, first guess at the structure, which DFT may not use (13 atoms): 10 s on 4 vCPUs (AMD EPYC).", "r²SCAN single point, 2 runs (13 atoms): 24 s (180 k-points, light settings) and 28 s (50 k-points, spin-polarised) on 4 vCPUs (Intel Xeon).", "r²SCAN single point, 3 runs (13 atoms): from 10 s (432 k-points) to 18 s (180 k-points, spin-polarised, light settings) on 16 vCPUs, summing to 44 s.", "r²SCAN relaxation, 2 runs (13 atoms, 5 steps): 16 s (432 k-points) and 19 s (192 k-points) on 16 vCPUs.", "r²SCAN single point with band energies (13 atoms, 216 k-points, bands at 303 k-points): 34 s on 16 vCPUs (Intel Xeon).", "Together these used 34 vCPU-minutes."]}}